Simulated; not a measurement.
{"formula": "Rb2CdVCl6", "space_group": "Fm-3m", "property": "effective masses", "method": {"name": "r²SCAN+U+rVV10 without spin–orbit coupling or phonons, as the bare bands' conductivity masses, averaged over each edge's carriers at 300 K", "program": "The DFT code and BoltzTraP2 26.3.1"}, "notes": ["The distance to the next band is the least at one k-point, among the states within 0.1 eV of the edge.", "The masses are averaged over magnetic domains.", "The moments are held in their order, which a real crystal may have lost at 300 K. Another order, even of nearly the same energy, can halve or double a heavy mass.", "These masses can depend strongly on the U, and with the same U two codes differed by a quarter in one of our tests. Real carriers in such a crystal may hop as small polarons, which are left out.", "The remaining notes are on the crystal's structure and ground state.", "In our tests on five chlorides and bromides, the gap in r²SCAN with a U was up to 1.5 eV too narrow.", "r²SCAN+U+rVV10 can choose the wrong magnetic order, or give one to a crystal that really has none."], "caution": "Some of these results are doubtful; see the notes after them.", "values": {"electron_mass_mₑ": 0.71, "electron_density_of_states_mass_mₑ": 0.72, "effective_density_of_conduction_states_at_300_K_per_cm3": 1.5e+19, "distance_to_the_next_conduction_band_of_its_spin_eV": 0.12, "hole_mass_mₑ": 5.1, "hole_density_of_states_mass_mₑ": 5.5, "effective_density_of_valence_states_at_300_K_per_cm3": 3.2e+20, "distance_to_the_next_valence_band_of_its_spin_eV": 0.02}, "structure": {"cell": {"a": 10.146}, "sites": [["Rb", "8c", 0.25, 0.25, 0.25], ["Cd", "4a", 0, 0, 0], ["V", "4b", 0.5, 0.5, 0.5], ["Cl", "24e", 0.2552, 0, 0]], "relaxed_in": "r²SCAN+U+rVV10 (U = 1 eV on V)", "starting_structure": "a calculated one from the Alexandria database"}, "ground_state": {"method": "r²SCAN+U+rVV10", "program": "dft", "energy_above_hull_meV_per_atom": 33, "magnetic_order": "antiferromagnetic"}, "notes_on_the_results": {"notes": ["The magnetic cell is twice as large as the crystal's primitive cell. That folds the bands, so the next band can be the same one, brought from another wavevector.", "The remaining notes are on the crystal's structure and ground state.", "The spins lie 7.2 Å or more apart and hardly couple, so they would be paramagnetic at all but the lowest temperatures."], "on_the_method": {"known_error": "We have no test on magnets or on bands as narrow as its holes', whose masses depend strongly on the functional and the U, and whose real carriers often hop as small polarons."}}, "run_times": {"this_property": ["r²SCAN+U+rVV10 single point with band energies, 6 runs (20 atoms, 108 k-points, spin-polarised): from 15 s (bands at 1 k-point) to 3.0 min (bands at 320 k-points) on 16 vCPUs (Intel Xeon), summing to 7.9 min.", "BoltzTraP2, band interpolation and Boltzmann transport (20 atoms, 10 bands, 192 irreducible k-points): 3 s on 4 vCPUs (AMD EPYC).", "Together these used 2.1 vCPU-hours."]}}